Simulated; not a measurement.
{"series": "On ZnF₂(110), Si(CH₃)₃L hands one L to one Zn atom, and leaves with one of the surface's halogen atoms", "what_changes": "the ligand L", "about": "These values are gathered from the members' own records, and the series may have further members that aren't given here. A pair of members is compared in the methods that have both. The methods disagree on it if two put it in opposite orders, each by more than any stated margin, and it's otherwise too close to tell if one is within that margin. Signs are counted likewise. A percentage is null where the mean size is within the margin. Agreement between methods doesn't show that they're right.", "quantities": [{"quantity": "the barrier from the lowest earlier minimum on the surface to the saddle, in eV", "methods_and_checks": ["A model of a step in thermal atomic layer etching. Materials and reagents are varied systematically, so this pair needn't be a known or workable etch. A star marks what is bound to the surface. Each gas is the one written molecule, though some would condense or form dimers, as those of Al and Ga do strongly. Plane-wave PAW DFT on slabs in the DFT code, with no zero-point terms. A learned potential proposed the structures, r²SCAN+rVV10 converged them, and any other method is a single point on those. This sort missed our check against the temperatures at which chlorosilanes begin to exchange Cl for F on fluoride powders, which tests only an order. Over 14 cases, the path's highest point over the free reagent in r²SCAN+rVV10 put 16 of 22 like pairs (73%) in the measured order, where the mark was 75% and chance gives 50%. No other reagent or sort of surface was tested. Si(CH₃)₄, which doesn't react, lay above SiCl₄ on 5 of the 5 fluorides that have both values, where the mark was 5 of 6. No single step's measured barrier was found. RPBE has no dispersion term, so can put a state that dispersion binds, as it does a large adsorbed molecule, far too high. The methods' agreement is therefore also counted without it. A search with twice the effort and another seed led DFT to a highest saddle or a product over 0.1 eV lower in 8 of 28 repeated cases (by up to 1.19 eV), and to another sort of outcome in 3. On bare oxides alone, it found a lower one in 4 of 7. "], "members": [{"member": "CH₃", "note": "F* + Si(CH₃)₄ → CH₃* + SiF(CH₃)₃. Si goes to a bridging F that isn't bonded to that Zn atom.", "r²SCAN+rVV10": 1.79, "HSE06-D3(BJ)": 1.87, "rev-vdW-DF2": 1.6, "RPBE": 1.7, "ωB97M-V": 1.75}, {"member": "Cl", "note": "F* + SiCl(CH₃)₃ → Cl* + SiF(CH₃)₃. Si goes to a bridging F that isn't bonded to that Zn atom.", "r²SCAN+rVV10": 0.93, "HSE06-D3(BJ)": 0.92, "rev-vdW-DF2": 0.86, "RPBE": 0.87, "ωB97M-V": 0.89}, {"member": "NMe₂", "note": "F* + Si(CH₃)₃(NMe₂) → NMe₂* + SiF(CH₃)₃. NMe₂ is dimethylamide. Si goes to a bridging F that isn't bonded to that Zn atom. In r²SCAN+rVV10 this path's own products lie 0.3 eV above the saddle. Its own record lists a doubt.", "r²SCAN+rVV10": 1.44, "HSE06-D3(BJ)": 1.46, "rev-vdW-DF2": 1.42, "RPBE": 1.56}], "agreement": {"margin": 0.03, "all methods but RPBE": {"on_each_member's_sign": {"agree": 3, "disagree": 0}, "on_each_pair's_order": {"agree": 3, "disagree": 0}}, "all methods": {"on_each_member's_sign": {"agree": 3, "disagree": 0}, "on_each_pair's_order": {"agree": 3, "disagree": 0}}, "HSE06-D3(BJ) against r²SCAN+rVV10": {"on_each_member's_sign": {"agree": 3, "disagree": 0}, "on_each_pair's_order": {"agree": 3, "disagree": 0}, "mean_difference": 0.03, "mean_absolute_difference_as_percent_of_the_mean_size": 2.6, "mean_absolute_difference_in_changes_between_members_as_percent_of_their_mean_size": 10.5}, "rev-vdW-DF2 against r²SCAN+rVV10": {"on_each_member's_sign": {"agree": 3, "disagree": 0}, "on_each_pair's_order": {"agree": 3, "disagree": 0}, "mean_difference": -0.0933, "mean_absolute_difference_as_percent_of_the_mean_size": 6.7, "mean_absolute_difference_in_changes_between_members_as_percent_of_their_mean_size": 19.8}, "ωB97M-V against r²SCAN+rVV10": {"on_each_member's_sign": {"agree": 2, "disagree": 0}, "on_each_pair's_order": {"agree": 1, "disagree": 0}, "mean_difference": -0.04, "mean_absolute_difference_as_percent_of_the_mean_size": 2.9, "mean_absolute_difference_in_changes_between_members_as_percent_of_their_mean_size": 0.0}, "RPBE against r²SCAN+rVV10": {"on_each_member's_sign": {"agree": 3, "disagree": 0}, "on_each_pair's_order": {"agree": 3, "disagree": 0}, "mean_difference": -0.01, "mean_absolute_difference_as_percent_of_the_mean_size": 6.5, "mean_absolute_difference_in_changes_between_members_as_percent_of_their_mean_size": 24.4}}}, {"quantity": "the largest rise on the whole way from the reactants to the products, any desorption included, in eV", "methods_and_checks": ["A model of a step in thermal atomic layer etching. Materials and reagents are varied systematically, so this pair needn't be a known or workable etch. A star marks what is bound to the surface. Each gas is the one written molecule, though some would condense or form dimers, as those of Al and Ga do strongly. Plane-wave PAW DFT on slabs in the DFT code, with no zero-point terms. A learned potential proposed the structures, r²SCAN+rVV10 converged them, and any other method is a single point on those. This sort missed our check against the temperatures at which chlorosilanes begin to exchange Cl for F on fluoride powders, which tests only an order. Over 14 cases, the path's highest point over the free reagent in r²SCAN+rVV10 put 16 of 22 like pairs (73%) in the measured order, where the mark was 75% and chance gives 50%. No other reagent or sort of surface was tested. Si(CH₃)₄, which doesn't react, lay above SiCl₄ on 5 of the 5 fluorides that have both values, where the mark was 5 of 6. No single step's measured barrier was found. RPBE has no dispersion term, so can put a state that dispersion binds, as it does a large adsorbed molecule, far too high. The methods' agreement is therefore also counted without it. A search with twice the effort and another seed led DFT to a highest saddle or a product over 0.1 eV lower in 8 of 28 repeated cases (by up to 1.19 eV), and to another sort of outcome in 3. On bare oxides alone, it found a lower one in 4 of 7. "], "members": [{"member": "CH₃", "note": "F* + Si(CH₃)₄ → CH₃* + SiF(CH₃)₃. Si goes to a bridging F that isn't bonded to that Zn atom.", "r²SCAN+rVV10": 1.79, "HSE06-D3(BJ)": 1.87, "rev-vdW-DF2": 1.6, "RPBE": 2.02, "ωB97M-V": 1.75}, {"member": "Cl", "note": "F* + SiCl(CH₃)₃ → Cl* + SiF(CH₃)₃. Si goes to a bridging F that isn't bonded to that Zn atom. In r²SCAN+rVV10 it is the leaving molecule's desorption (with any later settling of the surface), after the exchange, from the most strongly bound state that a separate search found, into which no path was calculated. Along the path alone it's 0.93 eV.", "r²SCAN+rVV10": 1.22, "HSE06-D3(BJ)": 1.11, "rev-vdW-DF2": 0.95, "RPBE": 1.01, "ωB97M-V": 1.17}, {"member": "NMe₂", "note": "F* + Si(CH₃)₃(NMe₂) → NMe₂* + SiF(CH₃)₃. NMe₂ is dimethylamide. Si goes to a bridging F that isn't bonded to that Zn atom. In r²SCAN+rVV10 this path's own products lie 0.3 eV above the saddle. Its rise runs up to a product that has a lower form."}], "agreement": {"margin": 0.03, "all methods but RPBE": {"on_each_member's_sign": {"agree": 2, "disagree": 0}, "on_each_pair's_order": {"agree": 1, "disagree": 0}}, "all methods": {"on_each_member's_sign": {"agree": 2, "disagree": 0}, "on_each_pair's_order": {"agree": 1, "disagree": 0}}, "HSE06-D3(BJ) against r²SCAN+rVV10": {"on_each_member's_sign": {"agree": 2, "disagree": 0}, "on_each_pair's_order": {"agree": 1, "disagree": 0}, "mean_difference": -0.015, "mean_absolute_difference_as_percent_of_the_mean_size": 6.3, "mean_absolute_difference_in_changes_between_members_as_percent_of_their_mean_size": 33.3}, "rev-vdW-DF2 against r²SCAN+rVV10": {"on_each_member's_sign": {"agree": 2, "disagree": 0}, "on_each_pair's_order": {"agree": 1, "disagree": 0}, "mean_difference": -0.23, "mean_absolute_difference_as_percent_of_the_mean_size": 15.3, "mean_absolute_difference_in_changes_between_members_as_percent_of_their_mean_size": 14.0}, "ωB97M-V against r²SCAN+rVV10": {"on_each_member's_sign": {"agree": 2, "disagree": 0}, "on_each_pair's_order": {"agree": 1, "disagree": 0}, "mean_difference": -0.045, "mean_absolute_difference_as_percent_of_the_mean_size": 3.0, "mean_absolute_difference_in_changes_between_members_as_percent_of_their_mean_size": 1.8}, "RPBE against r²SCAN+rVV10": {"on_each_member's_sign": {"agree": 2, "disagree": 0}, "on_each_pair's_order": {"agree": 1, "disagree": 0}, "mean_difference": 0.01, "mean_absolute_difference_as_percent_of_the_mean_size": 14.6, "mean_absolute_difference_in_changes_between_members_as_percent_of_their_mean_size": 77.2}}}, {"quantity": "the saddle's energy from the gas, in eV", "methods_and_checks": ["A model of a step in thermal atomic layer etching. Materials and reagents are varied systematically, so this pair needn't be a known or workable etch. A star marks what is bound to the surface. Each gas is the one written molecule, though some would condense or form dimers, as those of Al and Ga do strongly. Plane-wave PAW DFT on slabs in the DFT code, with no zero-point terms. A learned potential proposed the structures, r²SCAN+rVV10 converged them, and any other method is a single point on those. This sort missed our check against the temperatures at which chlorosilanes begin to exchange Cl for F on fluoride powders, which tests only an order. Over 14 cases, the path's highest point over the free reagent in r²SCAN+rVV10 put 16 of 22 like pairs (73%) in the measured order, where the mark was 75% and chance gives 50%. No other reagent or sort of surface was tested. Si(CH₃)₄, which doesn't react, lay above SiCl₄ on 5 of the 5 fluorides that have both values, where the mark was 5 of 6. No single step's measured barrier was found. RPBE has no dispersion term, so can put a state that dispersion binds, as it does a large adsorbed molecule, far too high. The methods' agreement is therefore also counted without it. A search with twice the effort and another seed led DFT to a highest saddle or a product over 0.1 eV lower in 8 of 28 repeated cases (by up to 1.19 eV), and to another sort of outcome in 3. On bare oxides alone, it found a lower one in 4 of 7. "], "members": [{"member": "CH₃", "note": "F* + Si(CH₃)₄ → CH₃* + SiF(CH₃)₃. Si goes to a bridging F that isn't bonded to that Zn atom.", "r²SCAN+rVV10": 0.78, "HSE06-D3(BJ)": 0.97, "rev-vdW-DF2": 0.86, "RPBE": 2.02, "ωB97M-V": 0.84}, {"member": "Cl", "note": "F* + SiCl(CH₃)₃ → Cl* + SiF(CH₃)₃. Si goes to a bridging F that isn't bonded to that Zn atom.", "r²SCAN+rVV10": -0.2, "HSE06-D3(BJ)": -0.11, "rev-vdW-DF2": -0.03, "RPBE": 1.01, "ωB97M-V": -0.16}, {"member": "NMe₂", "note": "F* + Si(CH₃)₃(NMe₂) → NMe₂* + SiF(CH₃)₃. NMe₂ is dimethylamide. Si goes to a bridging F that isn't bonded to that Zn atom. In r²SCAN+rVV10 this path's own products lie 0.3 eV above the saddle. Its own record lists a doubt.", "r²SCAN+rVV10": -0.26, "HSE06-D3(BJ)": 0.0, "rev-vdW-DF2": 0.04, "RPBE": 1.73}], "agreement": {"margin": 0.03, "all methods but RPBE": {"on_each_member's_sign": {"agree": 1, "disagree": 1, "too_close_to_tell": 1}, "on_each_pair's_order": {"agree": 2, "disagree": 1}}, "all methods": {"on_each_member's_sign": {"agree": 1, "disagree": 2}, "on_each_pair's_order": {"agree": 2, "disagree": 1}}, "HSE06-D3(BJ) against r²SCAN+rVV10": {"on_each_member's_sign": {"agree": 2, "disagree": 0, "too_close_to_tell": 1}, "on_each_pair's_order": {"agree": 2, "disagree": 1}, "mean_difference": 0.18, "mean_absolute_difference_as_percent_of_the_mean_size": 43.5, "mean_absolute_difference_in_changes_between_members_as_percent_of_their_mean_size": 16.3}, "rev-vdW-DF2 against r²SCAN+rVV10": {"on_each_member's_sign": {"agree": 1, "disagree": 1, "too_close_to_tell": 1}, "on_each_pair's_order": {"agree": 2, "disagree": 1}, "mean_difference": 0.183, "mean_absolute_difference_as_percent_of_the_mean_size": 44.4, "mean_absolute_difference_in_changes_between_members_as_percent_of_their_mean_size": 21.2}, "ωB97M-V against r²SCAN+rVV10": {"on_each_member's_sign": {"agree": 2, "disagree": 0}, "on_each_pair's_order": {"agree": 1, "disagree": 0}, "mean_difference": 0.05, "mean_absolute_difference_as_percent_of_the_mean_size": 10.2, "mean_absolute_difference_in_changes_between_members_as_percent_of_their_mean_size": 2.0}, "RPBE against r²SCAN+rVV10": {"on_each_member's_sign": {"agree": 1, "disagree": 2}, "on_each_pair's_order": {"agree": 2, "disagree": 1}, "mean_difference": 1.48, "mean_absolute_difference_as_percent_of_the_mean_size": 358.1, "mean_absolute_difference_in_changes_between_members_as_percent_of_their_mean_size": 75.0}}}, {"quantity": "the adsorption energy, in eV", "methods_and_checks": ["A model of a step in thermal atomic layer etching. Materials and reagents are varied systematically, so this pair needn't be a known or workable etch. A star marks what is bound to the surface. Each gas is the one written molecule, though some would condense or form dimers, as those of Al and Ga do strongly. Plane-wave PAW DFT on slabs in the DFT code, with no zero-point terms. A learned potential proposed the structures, r²SCAN+rVV10 converged them, and any other method is a single point on those. This sort missed our check against the temperatures at which chlorosilanes begin to exchange Cl for F on fluoride powders, which tests only an order. Over 14 cases, the path's highest point over the free reagent in r²SCAN+rVV10 put 16 of 22 like pairs (73%) in the measured order, where the mark was 75% and chance gives 50%. No other reagent or sort of surface was tested. Si(CH₃)₄, which doesn't react, lay above SiCl₄ on 5 of the 5 fluorides that have both values, where the mark was 5 of 6. No single step's measured barrier was found. RPBE has no dispersion term, so can put a state that dispersion binds, as it does a large adsorbed molecule, far too high. The methods' agreement is therefore also counted without it. A search with twice the effort and another seed led DFT to a highest saddle or a product over 0.1 eV lower in 8 of 28 repeated cases (by up to 1.19 eV), and to another sort of outcome in 3. On bare oxides alone, it found a lower one in 4 of 7. "], "members": [{"member": "CH₃", "note": "F* + Si(CH₃)₄ → CH₃* + SiF(CH₃)₃.", "r²SCAN+rVV10": -1.01, "HSE06-D3(BJ)": -0.9, "rev-vdW-DF2": -0.74, "RPBE": 0.31, "ωB97M-V": -0.91}, {"member": "Cl", "note": "F* + SiCl(CH₃)₃ → Cl* + SiF(CH₃)₃.", "r²SCAN+rVV10": -1.13, "HSE06-D3(BJ)": -1.03, "rev-vdW-DF2": -0.89, "RPBE": 0.14, "ωB97M-V": -1.05}, {"member": "NMe₂", "note": "F* + Si(CH₃)₃(NMe₂) → NMe₂* + SiF(CH₃)₃. NMe₂ is dimethylamide. Its own record lists a doubt.", "r²SCAN+rVV10": -1.7, "HSE06-D3(BJ)": -1.46, "rev-vdW-DF2": -1.39, "RPBE": 0.16}], "agreement": {"margin": 0.03, "all methods but RPBE": {"on_each_member's_sign": {"agree": 3, "disagree": 0}, "on_each_pair's_order": {"agree": 3, "disagree": 0}}, "all methods": {"on_each_member's_sign": {"agree": 0, "disagree": 3}, "on_each_pair's_order": {"agree": 2, "disagree": 0, "too_close_to_tell": 1}}, "HSE06-D3(BJ) against r²SCAN+rVV10": {"on_each_member's_sign": {"agree": 3, "disagree": 0}, "on_each_pair's_order": {"agree": 3, "disagree": 0}, "mean_difference": 0.15, "mean_absolute_difference_as_percent_of_the_mean_size": 11.7, "mean_absolute_difference_in_changes_between_members_as_percent_of_their_mean_size": 20.3}, "rev-vdW-DF2 against r²SCAN+rVV10": {"on_each_member's_sign": {"agree": 3, "disagree": 0}, "on_each_pair's_order": {"agree": 3, "disagree": 0}, "mean_difference": 0.273, "mean_absolute_difference_as_percent_of_the_mean_size": 21.4, "mean_absolute_difference_in_changes_between_members_as_percent_of_their_mean_size": 10.1}, "ωB97M-V against r²SCAN+rVV10": {"on_each_member's_sign": {"agree": 2, "disagree": 0}, "on_each_pair's_order": {"agree": 1, "disagree": 0}, "mean_difference": 0.09, "mean_absolute_difference_as_percent_of_the_mean_size": 8.4, "mean_absolute_difference_in_changes_between_members_as_percent_of_their_mean_size": 16.7}, "RPBE against r²SCAN+rVV10": {"on_each_member's_sign": {"agree": 0, "disagree": 3}, "on_each_pair's_order": {"agree": 2, "disagree": 0, "too_close_to_tell": 1}, "mean_difference": 1.48, "mean_absolute_difference_as_percent_of_the_mean_size": 115.9, "mean_absolute_difference_in_changes_between_members_as_percent_of_their_mean_size": 85.5}}}, {"quantity": "the reaction energy, in eV", "methods_and_checks": ["A model of a step in thermal atomic layer etching. Materials and reagents are varied systematically, so this pair needn't be a known or workable etch. A star marks what is bound to the surface. Each gas is the one written molecule, though some would condense or form dimers, as those of Al and Ga do strongly. Plane-wave PAW DFT on slabs in the DFT code, with no zero-point terms. A learned potential proposed the structures, r²SCAN+rVV10 converged them, and any other method is a single point on those. This sort missed our check against the temperatures at which chlorosilanes begin to exchange Cl for F on fluoride powders, which tests only an order. Over 14 cases, the path's highest point over the free reagent in r²SCAN+rVV10 put 16 of 22 like pairs (73%) in the measured order, where the mark was 75% and chance gives 50%. No other reagent or sort of surface was tested. Si(CH₃)₄, which doesn't react, lay above SiCl₄ on 5 of the 5 fluorides that have both values, where the mark was 5 of 6. No single step's measured barrier was found. RPBE has no dispersion term, so can put a state that dispersion binds, as it does a large adsorbed molecule, far too high. The methods' agreement is therefore also counted without it. A search with twice the effort and another seed led DFT to a highest saddle or a product over 0.1 eV lower in 8 of 28 repeated cases (by up to 1.19 eV), and to another sort of outcome in 3. On bare oxides alone, it found a lower one in 4 of 7. "], "members": [{"member": "CH₃", "note": "F* + Si(CH₃)₄ → CH₃* + SiF(CH₃)₃. The surface after is in the lowest form that was found with the ligand on that atom, and not the path's own. In that form the metal atom has moved by 1.6 Å, and the value includes that.", "r²SCAN+rVV10": 0.5, "rev-vdW-DF2": 0.15, "RPBE": -0.17, "HSE06-D3(BJ)": 0.37, "ωB97M-V": 0.47}, {"member": "Cl", "note": "F* + SiCl(CH₃)₃ → Cl* + SiF(CH₃)₃. The surface after is in the lowest form that was found with the ligand on that atom, and not the path's own.", "r²SCAN+rVV10": -0.65, "rev-vdW-DF2": -0.65, "RPBE": -0.43, "HSE06-D3(BJ)": -0.6, "ωB97M-V": -0.67}, {"member": "NMe₂", "note": "F* + Si(CH₃)₃(NMe₂) → NMe₂* + SiF(CH₃)₃. NMe₂ is dimethylamide. The surface after is in the lowest form that was found with the ligand on that atom, and not the path's own. r²SCAN+rVV10 chose that product, and in RPBE the path's own is lower. Its own record lists a doubt.", "r²SCAN+rVV10": -0.15, "rev-vdW-DF2": -0.12, "RPBE": 0.59, "HSE06-D3(BJ)": 0.1, "ωB97M-V": -0.11}], "agreement": {"margin": 0.03, "all methods but RPBE": {"on_each_member's_sign": {"agree": 2, "disagree": 1}, "on_each_pair's_order": {"agree": 3, "disagree": 0}}, "all methods": {"on_each_member's_sign": {"agree": 1, "disagree": 2}, "on_each_pair's_order": {"agree": 2, "disagree": 1}}, "rev-vdW-DF2 against r²SCAN+rVV10": {"on_each_member's_sign": {"agree": 3, "disagree": 0}, "on_each_pair's_order": {"agree": 3, "disagree": 0}, "mean_difference": -0.107, "mean_absolute_difference_as_percent_of_the_mean_size": 29.2, "mean_absolute_difference_in_changes_between_members_as_percent_of_their_mean_size": 33.0}, "HSE06-D3(BJ) against r²SCAN+rVV10": {"on_each_member's_sign": {"agree": 2, "disagree": 1}, "on_each_pair's_order": {"agree": 3, "disagree": 0}, "mean_difference": 0.0567, "mean_absolute_difference_as_percent_of_the_mean_size": 33.1, "mean_absolute_difference_in_changes_between_members_as_percent_of_their_mean_size": 33.0}, "ωB97M-V against r²SCAN+rVV10": {"on_each_member's_sign": {"agree": 3, "disagree": 0}, "on_each_pair's_order": {"agree": 3, "disagree": 0}, "mean_difference": -0.00333, "mean_absolute_difference_as_percent_of_the_mean_size": 6.9, "mean_absolute_difference_in_changes_between_members_as_percent_of_their_mean_size": 6.1}, "RPBE against r²SCAN+rVV10": {"on_each_member's_sign": {"agree": 1, "disagree": 2}, "on_each_pair's_order": {"agree": 2, "disagree": 1}, "mean_difference": 0.0967, "mean_absolute_difference_as_percent_of_the_mean_size": 125.4, "mean_absolute_difference_in_changes_between_members_as_percent_of_their_mean_size": 122.6}}}]}